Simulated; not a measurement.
{"formula": "LiPbGdSe3", "space_group": "C2/m", "property": "electric field gradients and quadrupole couplings", "method": {"name": "r²SCAN+rVV10", "program": "dft", "known_error": "In our tests on 74 crystals, none a known magnet or with a U, 83 quadrupole couplings lay typically 10% from the measured ones, but small ones can be far off, and in four salts with nearly degenerate d orbitals Fe's Mössbauer splittings were mostly 1.6 to 3 times too large."}, "notes": ["The gradients are for atoms at rest. Vzz is the tensor's principal value of largest size. A coupling is the size of eQVzz/h, for the isotope's tabulated quadrupole moment Q (Stone, IAEA, INDC(NDS)-0833, 2021). A site's number counts its element's sites in the structure's order.", "Spin–orbit coupling is left out, which can move the gradients at and beside Pb and Gd. In our tests it moved some heavy elements' by next to nothing, and Bi's in Bi₂Se₃ by over half.", "The gradient at Gd is less sure than the known error says: in our tests on three metals, Gd's was 0.4 to 1.6 times the measured one.", "We haven't compared a gradient at Pb with measurement, so the known error doesn't cover it.", "The gradients are those of the magnetic state, whose order, uneven filling of the orbitals or slight distortion can give a site a gradient or an asymmetry that the structure's symmetry forbids. Where it makes a site's atoms differ, the largest is given. An NQR line leaves out the hyperfine field of that order, which would split it.", "The remaining notes are on the crystal's structure and ground state.", "Without spin–orbit coupling, the gap in r²SCAN+rVV10 of a compound of Pb, Bi or Po can be far wider than the real one, as it is in PbTe and Bi₂Te₃.", "With spin–orbit coupling a gap in r²SCAN+rVV10 is usually too narrow, so it needn't be nearer the real one than the gap without.", "r²SCAN+rVV10 can choose the wrong magnetic order, or give one to a crystal that really has none."], "caution": "The crystal's structure or ground state is in some doubt; see the notes after the results.", "structure": {"cell": {"a": 17.71, "b": 4.093, "c": 8.638, "beta": 104.02}, "sites": [["Li", "4i", -0.0005, 0, 0.6968], ["Pb", "4i", 0.3675, 0, 0.937], ["Gd", "4i", 0.3342, 0, 0.4096], ["Se", "2a", 0, 0, 0], ["Se", "2d", 0, 0.5, 0.5], ["Se", "4i", 0.1666, 0, 0.3553], ["Se", "4i", 0.1754, 0, 0.8232]], "relaxed_in": "r²SCAN+rVV10", "starting_structure": "a calculated one from the Open Quantum Materials Database"}, "values": {"sites": {"Li": {"Vzz_1e21_V_per_m2": -0.092, "asymmetry": 0.46, "Vzz_axis": "along c (towards a neighbouring Se)", "isotope": "7Li", "quadrupole_coupling_size_MHz": 0.089, "highest_NQR_line_MHz": 0.046}, "Pb": {"Vzz_1e21_V_per_m2": 14.7, "asymmetry": 0.09}, "Gd": {"Vzz_1e21_V_per_m2": 1.11, "asymmetry": 0.31, "isotope": "155Gd", "quadrupole_coupling_size_MHz": 34.1, "highest_NQR_line_MHz": 17.3}, "Se1": {"Vzz_1e21_V_per_m2": -13.0, "asymmetry": 0.26}, "Se2": {"Vzz_1e21_V_per_m2": 2.15, "asymmetry": 0.56}, "Se3": {"Vzz_1e21_V_per_m2": -4.46, "asymmetry": 0.34}, "Se4": {"Vzz_1e21_V_per_m2": 1.49, "asymmetry": 0.67}}}, "ground_state": {"method": "r²SCAN+rVV10", "program": "dft", "energy_above_hull_meV_per_atom": 41, "magnetic_order": "antiferromagnetic"}, "notes_on_the_results": {"notes": ["The remaining notes are on the crystal's structure and ground state.", "The ground state's band edges weren't searched for again with spin–orbit coupling, so its gap with that may be too wide."]}, "run_times": {"this_property": ["r²SCAN+rVV10 single point with electric field gradients (24 atoms, 80 k-points, spin-polarised): 83 s on 16 vCPUs (Intel Xeon)."]}}